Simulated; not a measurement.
{"series": "Loss of L from SiH2L as a neutral molecule, in the gas", "what_changes": "the ligand L", "about": "These values are gathered from the members' own records, and the series may have further members that aren't given here. A pair of members is compared in the methods that have both. The methods disagree on it if two put it in opposite orders, each by more than any stated margin, and it's otherwise too close to tell if one is within that margin. Signs are counted likewise. A percentage is null where the mean size is within the margin. Agreement between methods doesn't show that they're right.", "quantities": [{"quantity": "the reaction's enthalpy at 298 K, in kJ/mol"}, {"quantity": "the length of the bond that breaks, in Å", "methods_and_checks": ["Relaxed in PBE0-D3(BJ), in the DFT code. On 33 measured gas-phase bond lengths, PBE0-D3(BJ) is off by a mean of 0.009 Å (0.5%), and passes the marks that were set beforehand."], "members": [{"member": "SiH2(CO) (L = CO, carbonyl)", "PBE0-D3(BJ)": 1.867}, {"member": "SiH2(PH3) (L = PH3, phosphine)", "PBE0-D3(BJ)": 2.29}, {"member": "SiH2(PMe3) (L = PMe3, trimethylphosphine)", "PBE0-D3(BJ)": 2.269}, {"member": "SiH2(AsH3) (L = AsH3, arsine)", "PBE0-D3(BJ)": 2.419}, {"member": "SiH2(NH3) (L = NH3, ammine)", "PBE0-D3(BJ)": 2.035}, {"member": "SiH2(NH2Me) (L = NH2Me, methylamine)", "PBE0-D3(BJ)": 2.013}, {"member": "SiH2(NHMe2) (L = NHMe2, dimethylamine)", "PBE0-D3(BJ)": 2.006}, {"member": "SiH2(NMe3) (L = NMe3, trimethylamine)", "PBE0-D3(BJ)": 2.022}, {"member": "SiH2(py) (L = py, pyridine)", "PBE0-D3(BJ)": 1.931}, {"member": "SiH2(NCMe) (L = NCMe, acetonitrile)", "PBE0-D3(BJ)": 1.882}, {"member": "SiH2(OH2) (L = OH2, aqua)", "PBE0-D3(BJ)": 2.063}, {"member": "SiH2(OMe2) (L = OMe2, dimethyl ether)", "PBE0-D3(BJ)": 1.991}, {"member": "SiH2(thf) (L = thf, tetrahydrofuran)", "PBE0-D3(BJ)": 1.956}, {"member": "SiH2(SMe2) (L = SMe2, dimethyl sulfide)", "PBE0-D3(BJ)": 2.297}]}]}